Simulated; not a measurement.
{"formula": "Pd3Cu2Au4", "space_group": "C2/m", "property": "plasma frequency and Fermi velocity", "method": {"name": "r²SCAN", "program": "The DFT code and BoltzTraP2 26.3.1", "known_error": "In our tests on 28 metals, its plasma frequencies missed the measured ones by 13% in the median and were mostly too high, most of all in the magnets Fe and FeSn, at 1.7 and 2.6 times the measured."}, "notes": ["BoltzTraP2 interpolated the bands from 1171 irreducible k-points. The sums over the Fermi surface are at 300 K, without spin–orbit coupling. The plasma frequency is Drude's, unscreened. All electrons are taken to have one mean free path λ, which isn't calculated. Correlations that make electrons heavier are left out."], "values": {"plasma_frequency_eV": 5.88, "rms_fermi_velocity_1e5_m_per_s": 8.69, "resistivity_times_mean_free_path_1e-16_ohm_m2": 12.8, "lowest_plasma_frequency_eV": 5.15, "highest_plasma_frequency_eV": 6.43, "resistivity_times_mean_free_path_along_best_axis_1e-16_ohm_m2": 10.6, "resistivity_times_mean_free_path_along_worst_axis_1e-16_ohm_m2": 16.3}, "structure": {"cell": {"a": 11.952, "b": 3.973, "c": 6.154, "beta": 108.91}, "sites": [["Pd", "2a", 0, 0, 0], ["Pd", "4i", 0.1164, 0, 0.681], ["Cu", "4i", 0.3344, 0, 0.0014], ["Au", "4i", 0.2226, 0, 0.3132], ["Au", "4i", 0.4473, 0, 0.6737]], "relaxed_in": "r²SCAN", "starting_structure": "a calculated one from the Alexandria database"}, "ground_state": {"method": "r²SCAN", "program": "dft", "energy_above_hull_meV_per_atom": 18, "magnetic_order": "none"}, "notes_on_the_results": {"notes": ["The plasma frequency is 6.43 eV at 5° from the normal to the bc plane, 5.98 along b and 5.15 at 5° from c, with a root mean square of 5.88. On their own k-mesh, these sums have 0.27 states per eV and atom at the Fermi level.", "The resistivity times λ is 10.6 × 10⁻¹⁶ Ω m² normal to the bc plane, 12.9 along b and 16.3 along c, with a harmonic mean of 12.8."]}, "run_times": {"this_property": ["r²SCAN single point with band energies, 6 runs (9 atoms, 360 k-points): from 13 s (bands at 164 k-points) to 25 s (bands at 586 k-points) on 16 vCPUs (AMD EPYC), summing to 1.9 min.", "BoltzTraP2, band interpolation and Boltzmann transport, 3 runs (9 atoms, 6 bands): from 12 s (164 irreducible k-points) to 16 s (1,171 irreducible k-points) on 4 vCPUs (AMD EPYC), summing to 41 s.", "Together these used 34 vCPU-minutes."]}}